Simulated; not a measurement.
{"formula": "C12H12CdN10O2", "space_group": "P2_1/c", "property": "spin–orbit splittings at the band edges", "method": {"name": "r²SCAN with spin–orbit coupling", "program": "dft", "known_error": "In our tests on 11 semiconductors with no atom heavier than tellurium, r²SCAN's split-off energies were typically 5% under the measured ones (in Carrier and Wei, arXiv:cond-mat/0403409), while its gaps are usually too narrow, and its spin splittings have had only one test against measurement (Sakano et al., arXiv:1205.3005)."}, "notes": ["The bands, and so the gap, were made self-consistent with spin–orbit coupling, with no atom moved.", "The crystal has an inversion, which with time reversal keeps every level twofold, so no band's spins are split.", "Coordinates of k are in the reciprocal axes of the conventional cell.", "The remaining notes are on the crystal's structure and ground state.", "The gap in r²SCAN+rVV10 is typically 20 to 30% too narrow, by our tests."], "structure": {"cell": {"a": 8.378, "b": 7.865, "c": 12.988, "beta": 124.41}, "sites": [["Cd", "2a", 0, 0, 0], ["C", "4e", 0.2191, 0.0469, 0.3236], ["C", "4e", 0.3367, 0.7173, 0.1434], ["C", "4e", 0.3608, 0.6593, 0.4927], ["C", "4e", 0.3977, 0.1388, 0.3685], ["C", "4e", 0.4745, 0.2514, 0.9704], ["C", "4e", 0.4986, 0.1211, 0.3128], ["O", "4e", 0.1625, 0.2413, 0.5619], ["N", "4e", 0.0161, 0.0658, 0.6819], ["N", "4e", 0.0396, 0.099, 0.7884], ["N", "4e", 0.1063, 0.5294, 0.7119], ["N", "4e", 0.144, 0.0255, 0.3901], ["N", "4e", 0.2689, 0.6709, 0.5497], ["H", "4e", 0.1544, 0.1599, 0.5007], ["H", "4e", 0.1225, 0.177, 0.6089], ["H", "4e", 0.2563, 0.7071, 0.1856], ["H", "4e", 0.3003, 0.5701, 0.4158], ["H", "4e", 0.4044, 0.2346, 0.0187], ["H", "4e", 0.4488, 0.035, 0.2355]], "relaxed_in": "r²SCAN+rVV10", "starting_structure": "a measured one from the Crystallography Open Database"}, "values": {"r²SCAN_gap_without_the_coupling_eV": 3.59, "r²SCAN_gap_with_the_coupling_eV": 3.59, "valence_top_at": "zone-boundary point k = (0.5, 0, 0)", "conduction_bottom_at": "zone-boundary point k = (0.5, 0, 0)", "valence_spin_splitting_meV": 0, "valence_spin_splitting_coefficient_α_eV_Å": 0, "conduction_spin_splitting_meV": 0, "conduction_spin_splitting_coefficient_α_eV_Å": 0}, "ground_state": {"method": "r²SCAN+rVV10", "program": "dft", "energy_above_hull_meV_per_atom": 224, "magnetic_order": "none"}, "notes_on_the_results": {"notes": ["Without the coupling, neither edge is a threefold level that lies clear of the other bands, so no split-off energy is given."]}, "run_times": {"this_property": ["r²SCAN single point, 2 runs (74 atoms): 10 s (18 k-points) and 22 s (60 k-points) on 16 vCPUs (AMD EPYC).", "r²SCAN single point with band energies, 2 runs (74 atoms, 18 k-points): 13 s (bands at 5 k-points) and 32 s (bands at 60 k-points) on 16 vCPUs (AMD EPYC).", "r²SCAN+SOC single point with band energies (74 atoms, 18 k-points, with a search for the band edges over many further k-points): 43 s on 16 vCPUs (AMD EPYC).", "Together these used 32 vCPU-minutes."]}}